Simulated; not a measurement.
{"formula": "BaMgPt2Zn", "space_group": "I-4m2", "property": "orbital make-up of the electronic states", "method": {"name": "r²SCAN, with Löwdin's projections of the states", "program": "our DFT code", "known_error": "In our tests on 61 crystals, our DFT code and VASP agreed within 0.05 eV on a centre and 1 point on a share nine times in ten, but another choice of orbitals often changes a share by 10 to 60% of itself, and typically moves a centre by 0.1 eV, or by 0.3 for an early metal's d and 0.7 for a metal's p."}, "notes": ["Our DFT code projects the states on free atoms' orbitals, made orthogonal by Löwdin's method, and our own script averages over energy, so counts and shares are approximate.", "A shell's centre is the mean energy of the middle 80% of its filled states, over all its element's atoms, and its marks are the means around their 10% and 90% points. Its count includes its share of the bonds, so a formally empty shell has one too.", "In our tests against measurement (in arXiv:1505.05245 and arXiv:2007.11150), r²SCAN put the d states of Zn and Cd 1.6 to 3.2 eV too high.", "Energies are from the Fermi level, and states are counted down to −12 eV, or −17 for Ba 5p and Zn 3d. A shell may have gaps between its marks, so its centre is a mean and needn't be a level. Weight in a distant band can pull a mark far out, and the centre too.", "Densities of states are of both spins, and are converged to about 5%, except beside narrow peaks and in dips. Those at the Fermi level are averaged over about 0.1 eV, so beside a steep edge they take in its tail.", "The empty d shell of Ba is projected on for the shares, and not for the counts.", "The d shell of Ba is wide enough to take in part of the neighbours' states, so its weight at the Fermi level can be too high.", "These states are calculated without spin–orbit coupling, which would split Ba 5p and Pt 5d."], "caution": "Some of these results are doubtful; see the notes after them.", "values": {"filled_shells": {"Ba 5p": {"electrons_per_atom": 6.0, "centre_eV": -13.43, "lower_mark_eV": -13.6, "upper_mark_eV": -12.7}, "Pt 5d": {"electrons_per_atom": 9.5, "centre_eV": -3.05, "lower_mark_eV": -4.2, "upper_mark_eV": -2.0}, "Zn 3d": {"electrons_per_atom": 10.0, "centre_eV": -7.2, "lower_mark_eV": -7.3, "upper_mark_eV": -7.0}}, "states_at_the_fermi_level_per_eV_per_atom": 0.33, "mean_states_per_eV_per_atom_in_ranges_from_the_fermi_level": {"−1.5 to 0 eV": 0.29, "−0.3 to 0 eV": 0.28, "0 to 0.3 eV": 0.37, "0 to 1.5 eV": 0.48}, "shares_at_the_fermi_level_percent": {"Ba 5d": 25, "Pt 5d": 21, "the rest": 53}, "states_at_the_fermi_level_per_eV_per_atom_of_its_element": {"Ba 5d": 0.41, "Pt 5d": 0.18, "Zn 3d": 0.007}}, "structure": {"cell": {"a": 4.312, "c": 11.638}, "sites": [["Ba", "2a", 0, 0, 0], ["Mg", "2c", 0, 0.5, 0.25], ["Pt", "4e", 0, 0, 0.3823], ["Zn", "2d", 0, 0.5, 0.75]], "relaxed_in": "r²SCAN", "starting_structure": "a calculated one from the Open Quantum Materials Database"}, "ground_state": {"method": "r²SCAN", "program": "our DFT code", "energy_above_hull_meV_per_atom": 33, "magnetic_order": "none"}, "notes_on_the_results": {"notes": ["Within 1.5 eV of the Fermi level the density of states, per eV and atom and averaged over about 0.1 eV, is highest (0.65) at +1.45 eV. Within 1.5 eV of the Fermi level it is lowest (0.23) at the lower end of that range.", "The rest of the states lies in shells that aren't named, such as most elements' outer s, or in no orbital, as between the atoms. At the Fermi level it is so large that the named shells are a poor description. Most metals' empty p shells aren't projected on, so their neighbours' counts and shares take in part of that weight."]}, "run_times": {"this_property": ["Our DFT code, r²SCAN single point with density of states, 2 runs (5 atoms, 9×9×9 k-mesh, 16×16×16 k-mesh for the density of states): 69 s each on 4 vCPUs (AMD EPYC).", "Of these, the runs added for the analysis of the shells (methods run: r²SCAN) used 4.6 vCPU-minutes.", "Of these, the runs added for the analysis of the Fermi level (methods run: r²SCAN) used 4.6 vCPU-minutes.", "A calculation may also rest on runs that weren't added for it."]}}